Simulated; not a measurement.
{"material": "amorphous Sn₀.₈Hf₀.₂O₂ on 4H-SiC", "family": "amorphous insulators on GaN and silicon carbide", "design": {"channel": "4H-SiC", "host": "Sn", "guest": "Hf", "share": 0.2, "nitrogen": 0}, "what": "one periodic stack of amorphous Sn₀.₈Hf₀.₂O₂ and 4H-SiC(0001), with two interfaces", "formula": "Hf7Sn28C120H24O82Si120", "method": "Quenched from the melt with the learned potential PET-MAD, and partly relaxed in r²SCAN with the channel's inner planes held. The barriers use this stack's line-up, HSE06 edges for the channel, and dielectric-dependent PBE0 edges for the vibrating glass. The channel is two mirrored halves, whose backs are capped with hydrogen and face each other across a gap.", "check_against_measurements": {"summary": "Barriers for holes were compared with 18 photoemission values from three groups, mostly of simple oxides on GaN. A change of insulator within one group's values was 0.63 eV off, against 1.03 eV for predicting no change, but among the metal oxides alone it was hardly better than predicting no change. Barriers for electrons failed the same check (1.6 eV off, no better than no change), and oxynitrides, the interface's own dipole and the other properties are unchecked.", "properties": {"barrier for holes": {"bar": "missed, with an error in a change of 0.63 eV, where 0.5 was allowed and predicting no change gives 1.03", "least_change_taken_as_resolved": "0.65 eV"}}, "failed": {"barrier for electrons": "an error in a change of 1.63 eV, against a bar of 0.50 and 1.60 for predicting no change"}}, "known_limit": "Against 12 measured cases on GaN and SiC, ten of this method's conduction edges were within about 0.8 eV, as often high as low. MgO's was about 3 eV too low, and that of an oxide of Al and Ti 1.5 eV too high. So a change in the barrier for electrons between insulators was no better than predicting none.", "caveats": ["By our own rule, a cell is partly crystallised if its cations' strongest Bragg peak is over half a perfect crystal's. Glassy ones have 0.15 to 0.4 of it, and some lie between.", "The hybrid's gaps of these glasses can miss those of real films by about 2 eV either way. Silica's is 9.9 eV against a measured 8.9 (Afanas'ev and Stesmans, 2000), and MgO's barriers on GaN are 2.3 eV for holes and 0.1 for electrons, against a measured 1.2 and 2.8 (Supardan and colleagues, 2019)."], "quench_ps": 13.8, "partly_crystallised": false, "strongest_bragg_peak_of_the_cations": 0.428, "barriers_ev": {"electrons": -1.987, "holes": 2.451}, "r2scan_gap_at_one_k_point_ev": 1.164, "largest_force_left_ev_angstrom": 0.096, "structure_from_learned_potential": {"lattice_angstrom": [[9.228, 5.328, 0.0], [-9.228, 5.328, 0.0], [0.0, 0.0, 46.113]], "sites_fractional": [["Si", 0.0032, 0.5039, 0.5949], ["Si", 0.1663, 0.8354, 0.5943], ["Si", 0.9983, 0.9996, 0.5942], ["Si", 0.1688, 0.3342, 0.5937], ["Si", 0.3307, 0.6667, 0.5947], ["Si", 0.3381, 0.1694, 0.5948], ["Si", 0.499, 0.4993, 0.5953], ["Si", 0.6627, 0.8355, 0.5966], ["Si", 0.4987, 0.0015, 0.5936], ["Si", 0.668, 0.3349, 0.5937], ["Si", 0.8303, 0.6671, 0.5939], ["Si", 0.8331, 0.1658, 0.5951], ["C", 0.1667, 0.6684, 0.5803], ["C", 0.3326, 0.0015, 0.5806], ["C", 0.1686, 0.1673, 0.5809], ["C", 0.3332, 0.5012, 0.5808], ["C", 0.4976, 0.8334, 0.581], ["C", 0.5017, 0.3354, 0.5801], ["C", 0.6639, 0.6686, 0.5817], ["C", 0.8308, 0.999, 0.5809], ["C", 0.6675, 0.1671, 0.5806], ["C", 0.8356, 0.5017, 0.5807], ["C", 0.9989, 0.8336, 0.5804], ["C", 0.0009, 0.335, 0.5815], ["Si", 0.1666, 0.6669, 0.5398], ["Si", 0.333, 0.0003, 0.5398], ["Si", 0.1672, 0.1668, 0.54], ["Si", 0.3333, 0.5002, 0.5399], ["Si", 0.4997, 0.8332, 0.5401], ["Si", 0.5002, 0.3338, 0.5398], ["Si", 0.666, 0.6673, 0.5404], ["Si", 0.8323, 0.9993, 0.5402], ["Si", 0.6669, 0.1665, 0.5398], ["Si", 0.834, 0.5004, 0.5399], ["Si", 0.9997, 0.8334, 0.5398], ["Si", 0.0, 0.3337, 0.5401], ["C", 0.1667, 0.5, 0.5261], ["C", 0.3333, 0.8333, 0.5261], ["C", 0.1667, 1.0, 0.5261], ["C", 0.3333, 0.3333, 0.5261], ["C", 0.5, 0.6667, 0.5261], ["C", 0.5, 0.1667, 0.5261], ["C", 0.6667, 0.5, 0.5261], ["C", 0.8333, 0.8333, 0.5261], ["C", 0.6667, 1.0, 0.5261], ["C", 0.8333, 0.3333, 0.5261], ["C", 0.0, 0.6667, 0.5261], ["C", 0.0, 0.1667, 0.5261], ["Si", 0.1667, 0.5, 0.4851], ["Si", 0.3333, 0.8333, 0.4851], ["Si", 0.1667, 1.0, 0.4851], ["Si", 0.3333, 0.3333, 0.4851], ["Si", 0.5, 0.6667, 0.4851], ["Si", 0.5, 0.1667, 0.4851], ["Si", 0.6667, 0.5, 0.4851], ["Si", 0.8333, 0.8333, 0.4851], ["Si", 0.6667, 1.0, 0.4851], ["Si", 0.8333, 0.3333, 0.4851], ["Si", 0.0, 0.6667, 0.4851], ["Si", 0.0, 0.1667, 0.4851], ["C", 0.1667, 0.6667, 0.4714], ["C", 0.3333, 0.0, 0.4714], ["C", 0.1667, 0.1667, 0.4714], ["C", 0.3333, 0.5, 0.4714], ["C", 0.5, 0.8333, 0.4714], ["C", 0.5, 0.3333, 0.4714], ["C", 0.6667, 0.6667, 0.4714], ["C", 0.8333, 0.0, 0.4714], ["C", 0.6667, 0.1667, 0.4714], ["C", 0.8333, 0.5, 0.4714], ["C", 0.0, 0.8333, 0.4714], ["C", 0.0, 0.3333, 0.4714], ["Si", 0.1667, 0.6667, 0.4305], ["Si", 0.3333, 0.0, 0.4305], ["Si", 0.1667, 0.1667, 0.4305], ["Si", 0.3333, 0.5, 0.4305], ["Si", 0.5, 0.8333, 0.4305], ["Si", 0.5, 0.3333, 0.4305], ["Si", 0.6667, 0.6667, 0.4305], ["Si", 0.8333, 0.0, 0.4305], ["Si", 0.6667, 0.1667, 0.4305], ["Si", 0.8333, 0.5, 0.4305], ["Si", 0.0, 0.8333, 0.4305], ["Si", 0.0, 0.3333, 0.4305], ["C", 1.0, 0.5, 0.4169], ["C", 0.1667, 0.8333, 0.4169], ["C", 0.0, 0.0, 0.4169], ["C", 0.1667, 0.3333, 0.4169], ["C", 0.3333, 0.6667, 0.4169], ["C", 0.3333, 0.1667, 0.4169], ["C", 0.5, 0.5, 0.4169], ["C", 0.6667, 0.8333, 0.4169], ["C", 0.5, 1.0, 0.4169], ["C", 0.6667, 0.3333, 0.4169], ["C", 0.8333, 0.6667, 0.4169], ["C", 0.8333, 0.1667, 0.4169], ["Si", 1.0, 0.5, 0.3759], ["Si", 0.1667, 0.8333, 0.3759], ["Si", 0.0, 0.0, 0.3759], ["Si", 0.1667, 0.3333, 0.3759], ["Si", 0.3333, 0.6667, 0.3759], ["Si", 0.3333, 0.1667, 0.3759], ["Si", 0.5, 0.5, 0.3759], ["Si", 0.6667, 0.8333, 0.3759], ["Si", 0.5, 1.0, 0.3759], ["Si", 0.6667, 0.3333, 0.3759], ["Si", 0.8333, 0.6667, 0.3759], ["Si", 0.8333, 0.1667, 0.3759], ["C", 0.1667, 0.6667, 0.3622], ["C", 0.3333, 0.0, 0.3622], ["C", 0.1667, 0.1667, 0.3622], ["C", 0.3333, 0.5, 0.3622], ["C", 0.5, 0.8333, 0.3622], ["C", 0.5, 0.3333, 0.3622], ["C", 0.6667, 0.6667, 0.3622], ["C", 0.8333, 0.0, 0.3622], ["C", 0.6667, 0.1667, 0.3622], ["C", 0.8333, 0.5, 0.3622], ["C", 0.0, 0.8333, 0.3622], ["C", 0.0, 0.3333, 0.3622], ["H", 0.1667, 0.6667, 0.339], ["H", 0.3333, 0.0, 0.339], ["H", 0.1667, 0.1667, 0.339], ["H", 0.3333, 0.5, 0.339], ["H", 0.5, 0.8333, 0.339], ["H", 0.5, 0.3333, 0.339], ["H", 0.6667, 0.6667, 0.339], ["H", 0.8333, 0.0, 0.339], ["H", 0.6667, 0.1667, 0.339], ["H", 0.8333, 0.5, 0.339], ["H", 0.0, 0.8333, 0.339], ["H", 0.0, 0.3333, 0.339], ["Si", 0.0006, 0.5041, 0.9996], ["Si", 0.1642, 0.8369, 0.0008], ["Si", 0.9984, 0.0033, 0.0], ["Si", 0.1616, 0.3353, 0.9979], ["Si", 0.3333, 0.6722, 0.9998], ["Si", 0.3295, 0.1693, 0.0005], ["Si", 0.4995, 0.5007, 0.9997], ["Si", 0.6652, 0.8342, 0.0007], ["Si", 0.4998, 0.0051, 0.001], ["Si", 0.6612, 0.333, 0.9993], ["Si", 0.8329, 0.672, 0.9989], ["Si", 0.8316, 0.1697, 0.9997], ["C", 0.1663, 0.6699, 0.0136], ["C", 0.331, 0.0023, 0.0139], ["C", 0.1636, 0.1707, 0.0135], ["C", 0.3316, 0.5026, 0.0121], ["C", 0.4994, 0.8359, 0.0139], ["C", 0.4971, 0.335, 0.0143], ["C", 0.6657, 0.6679, 0.0136], ["C", 0.8308, 0.0016, 0.0136], ["C", 0.6662, 0.1699, 0.0141], ["C", 0.8323, 0.5031, 0.0121], ["C", 0.9982, 0.8358, 0.014], ["C", 0.9985, 0.3371, 0.0135], ["Si", 0.1666, 0.667, 0.0545], ["Si", 0.3328, 0.0005, 0.0546], ["Si", 0.1661, 0.1678, 0.0542], ["Si", 0.3328, 0.5, 0.0538], ["Si", 0.5, 0.8336, 0.0547], ["Si", 0.4995, 0.3336, 0.0546], ["Si", 0.6667, 0.6667, 0.0545], ["Si", 0.8329, 0.0004, 0.0544], ["Si", 0.6669, 0.1675, 0.0545], ["Si", 0.8331, 0.5005, 0.0538], ["Si", 0.9995, 0.8337, 0.0546], ["Si", 0.9998, 0.3339, 0.0542], ["C", 0.1667, 0.5, 0.0681], ["C", 0.3333, 0.8333, 0.0681], ["C", 0.1667, 1.0, 0.0681], ["C", 0.3333, 0.3333, 0.0681], ["C", 0.5, 0.6667, 0.0681], ["C", 0.5, 0.1667, 0.0681], ["C", 0.6667, 0.5, 0.0681], ["C", 0.8333, 0.8333, 0.0681], ["C", 0.6667, 1.0, 0.0681], ["C", 0.8333, 0.3333, 0.0681], ["C", 0.0, 0.6667, 0.0681], ["C", 0.0, 0.1667, 0.0681], ["Si", 0.1667, 0.5, 0.1092], ["Si", 0.3333, 0.8333, 0.1092], ["Si", 0.1667, 1.0, 0.1092], ["Si", 0.3333, 0.3333, 0.1092], ["Si", 0.5, 0.6667, 0.1092], ["Si", 0.5, 0.1667, 0.1092], ["Si", 0.6667, 0.5, 0.1092], ["Si", 0.8333, 0.8333, 0.1092], ["Si", 0.6667, 1.0, 0.1092], ["Si", 0.8333, 0.3333, 0.1092], ["Si", 0.0, 0.6667, 0.1092], ["Si", 0.0, 0.1667, 0.1092], ["C", 0.1667, 0.6667, 0.1229], ["C", 0.3333, 0.0, 0.1229], ["C", 0.1667, 0.1667, 0.1229], ["C", 0.3333, 0.5, 0.1229], ["C", 0.5, 0.8333, 0.1229], ["C", 0.5, 0.3333, 0.1229], ["C", 0.6667, 0.6667, 0.1229], ["C", 0.8333, 0.0, 0.1229], ["C", 0.6667, 0.1667, 0.1229], ["C", 0.8333, 0.5, 0.1229], ["C", 0.0, 0.8333, 0.1229], ["C", 0.0, 0.3333, 0.1229], ["Si", 0.1667, 0.6667, 0.1638], ["Si", 0.3333, 0.0, 0.1638], ["Si", 0.1667, 0.1667, 0.1638], ["Si", 0.3333, 0.5, 0.1638], ["Si", 0.5, 0.8333, 0.1638], ["Si", 0.5, 0.3333, 0.1638], ["Si", 0.6667, 0.6667, 0.1638], ["Si", 0.8333, 0.0, 0.1638], ["Si", 0.6667, 0.1667, 0.1638], ["Si", 0.8333, 0.5, 0.1638], ["Si", 0.0, 0.8333, 0.1638], ["Si", 0.0, 0.3333, 0.1638], ["C", 1.0, 0.5, 0.1773], ["C", 0.1667, 0.8333, 0.1773], ["C", 0.0, 0.0, 0.1773], ["C", 0.1667, 0.3333, 0.1773], ["C", 0.3333, 0.6667, 0.1773], ["C", 0.3333, 0.1667, 0.1773], ["C", 0.5, 0.5, 0.1773], ["C", 0.6667, 0.8333, 0.1773], ["C", 0.5, 1.0, 0.1773], ["C", 0.6667, 0.3333, 0.1773], ["C", 0.8333, 0.6667, 0.1773], ["C", 0.8333, 0.1667, 0.1773], ["Si", 1.0, 0.5, 0.2184], ["Si", 0.1667, 0.8333, 0.2184], ["Si", 0.0, 0.0, 0.2184], ["Si", 0.1667, 0.3333, 0.2184], ["Si", 0.3333, 0.6667, 0.2184], ["Si", 0.3333, 0.1667, 0.2184], ["Si", 0.5, 0.5, 0.2184], ["Si", 0.6667, 0.8333, 0.2184], ["Si", 0.5, 1.0, 0.2184], ["Si", 0.6667, 0.3333, 0.2184], ["Si", 0.8333, 0.6667, 0.2184], ["Si", 0.8333, 0.1667, 0.2184], ["C", 0.1667, 0.6667, 0.2321], ["C", 0.3333, 0.0, 0.2321], ["C", 0.1667, 0.1667, 0.2321], ["C", 0.3333, 0.5, 0.2321], ["C", 0.5, 0.8333, 0.2321], ["C", 0.5, 0.3333, 0.2321], ["C", 0.6667, 0.6667, 0.2321], ["C", 0.8333, 0.0, 0.2321], ["C", 0.6667, 0.1667, 0.2321], ["C", 0.8333, 0.5, 0.2321], ["C", 0.0, 0.8333, 0.2321], ["C", 0.0, 0.3333, 0.2321], ["H", 0.1667, 0.6667, 0.2553], ["H", 0.3333, 0.0, 0.2553], ["H", 0.1667, 0.1667, 0.2553], ["H", 0.3333, 0.5, 0.2553], ["H", 0.5, 0.8333, 0.2553], ["H", 0.5, 0.3333, 0.2553], ["H", 0.6667, 0.6667, 0.2553], ["H", 0.8333, 0.0, 0.2553], ["H", 0.6667, 0.1667, 0.2553], ["H", 0.8333, 0.5, 0.2553], ["H", 0.0, 0.8333, 0.2553], ["H", 0.0, 0.3333, 0.2553], ["Sn", 0.1874, 0.2253, 0.8886], ["Sn", 0.7762, 0.9187, 0.8237], ["O", 0.6519, 0.8197, 0.9646], ["Sn", 0.1802, 0.5449, 0.6647], ["O", 0.3485, 0.7252, 0.684], ["O", 0.3774, 0.3554, 0.9062], ["O", 0.4402, 0.2549, 0.7479], ["O", 0.2772, 0.1861, 0.7944], ["O", 0.4558, 0.9698, 0.7559], ["O", 0.0133, 0.3334, 0.6765], ["O", 0.1972, 0.9629, 0.7258], ["O", 0.0184, 0.5229, 0.6312], ["O", 0.8327, 0.3267, 0.9132], ["O", 0.9091, 0.0369, 0.6893], ["O", 0.1521, 0.0452, 0.9111], ["O", 0.8612, 0.283, 0.789], ["Sn", 0.1031, 0.476, 0.8685], ["O", 0.8396, 0.1651, 0.6303], ["O", 0.709, 0.3109, 0.7466], ["O", 0.6384, 0.4785, 0.916], ["Hf", 0.2913, 0.9836, 0.8927], ["O", 0.9626, 0.8033, 0.6825], ["O", 0.4628, 0.1656, 0.9071], ["O", 0.3566, 0.8398, 0.9141], ["Sn", 0.007, 0.8754, 0.936], ["O", 0.3167, 0.4714, 0.68], ["O", 0.1502, 0.8286, 0.9649], ["O", 0.098, 0.7837, 0.9106], ["O", 0.4922, 0.4283, 0.8451], ["O", 0.6509, 0.6049, 0.6965], ["Sn", 0.6923, 0.1071, 0.7672], ["O", 0.484, 0.3021, 0.6835], ["Sn", 0.4003, 0.5397, 0.8339], ["O", 0.3589, 0.1798, 0.6302], ["O", 0.6405, 0.2368, 0.8599], ["Hf", 0.6221, 0.414, 0.7199], ["O", 0.1314, 0.5132, 0.9116], ["O", 0.4813, 0.4889, 0.7361], ["O", 0.9973, 0.0039, 0.9652], ["O", 0.6094, 0.8248, 0.6948], ["O", 0.2428, 0.9351, 0.8022], ["Sn", 0.3517, 0.3315, 0.6563], ["O", 0.2753, 0.1338, 0.8613], ["O", 0.3176, 0.6504, 0.8589], ["O", 0.8445, 0.7807, 0.8167], ["O", 0.7807, 0.1007, 0.7306], ["Sn", 0.0947, 0.0743, 0.7155], ["O", 0.832, 0.8087, 0.9123], ["Hf", 0.8979, 0.6585, 0.8382], ["O", 0.5318, 0.7237, 0.9116], ["Sn", 0.9971, 0.1578, 0.6536], ["O", 0.0654, 0.6022, 0.8415], ["O", 0.8251, 0.6629, 0.6291], ["O", 0.3277, 0.6681, 0.6303], ["O", 0.3351, 0.4838, 0.7941], ["Sn", 0.1748, 0.6862, 0.9368], ["O", 0.9869, 0.0693, 0.8329], ["O", 0.8339, 0.6918, 0.9634], ["Sn", 0.9911, 0.6893, 0.6515], ["Sn", 0.5271, 0.8768, 0.9405], ["Sn", 0.3922, 0.0987, 0.7762], ["O", 0.0182, 0.5138, 0.9633], ["O", 0.3239, 0.1688, 0.9655], ["Sn", 0.3131, 0.7577, 0.7622], ["O", 0.489, 0.4908, 0.6302], ["O", 0.3344, 0.6206, 0.7397], ["O", 0.1003, 0.6929, 0.7581], ["O", 0.5826, 0.0525, 0.6816], ["O", 0.579, 0.1604, 0.7986], ["O", 0.1421, 0.2366, 0.7414], ["O", 0.4969, 0.0078, 0.6291], ["O", 0.8355, 0.5773, 0.7345], ["O", 0.5105, 0.5, 0.9642], ["Sn", 0.2488, 0.7911, 0.8325], ["O", 0.0029, 0.2187, 0.9011], ["Sn", 0.7805, 0.1766, 0.884], ["O", 0.9205, 0.8782, 0.7322], ["O", 0.5793, 0.7422, 0.8426], ["Sn", 0.1502, 0.0392, 0.8257], ["Hf", 0.5198, 0.8356, 0.875], ["O", 0.9128, 0.3162, 0.8522], ["Sn", 0.5126, 0.8686, 0.6587], ["O", 0.7662, 0.5333, 0.8661], ["Hf", 0.9022, 0.4713, 0.7633], ["Sn", 0.9837, 0.3248, 0.9384], ["Sn", 0.5777, 0.2061, 0.6601], ["Sn", 0.8612, 0.2803, 0.7082], ["O", 0.1624, 0.8332, 0.6295], ["O", 0.0036, 0.4226, 0.7351], ["O", 0.6377, 0.0002, 0.9063], ["Sn", 0.4807, 0.308, 0.9403], ["O", 0.1723, 0.3312, 0.63], ["O", 0.8303, 0.5033, 0.8061], ["O", 0.1498, 0.34, 0.9627], ["O", 0.6453, 0.3256, 0.9647], ["O", 0.3404, 0.7321, 0.8031], ["O", 0.6487, 0.8408, 0.6319], ["Hf", 0.6638, 0.6625, 0.9327], ["Sn", 0.7565, 0.3037, 0.8233], ["O", 0.9969, 0.0026, 0.6292], ["O", 0.0616, 0.6285, 0.686], ["Sn", 0.0285, 0.757, 0.7224], ["O", 0.8352, 0.1728, 0.9648], ["O", 0.6932, 0.9479, 0.7886], ["Sn", 0.4577, 0.6224, 0.7076], ["O", 0.6775, 0.3405, 0.6287], ["O", 0.5, 0.0069, 0.966], ["O", 0.7081, 0.0074, 0.855], ["O", 0.7378, 0.3492, 0.6894], ["O", 0.2111, 0.3744, 0.8571], ["Hf", 0.5675, 0.3699, 0.8771], ["O", 0.3377, 0.6952, 0.9637], ["Sn", 0.7912, 0.8197, 0.6966], ["O", 0.3954, 0.929, 0.8605], ["O", 0.1015, 0.8526, 0.8498], ["O", 0.1747, 0.1726, 0.6764], ["Sn", 0.3217, 0.3516, 0.7634]]}, "structure_after_r2scan": {"lattice_angstrom": [[9.228, 5.328, 0.0], [-9.228, 5.328, 0.0], [0.0, 0.0, 46.113]], "sites_fractional": [["Si", 0.0042, 0.5008, 0.5943], ["Si", 0.1675, 0.8334, 0.594], ["Si", 0.9989, 0.9968, 0.5939], ["Si", 0.1694, 0.3322, 0.5936], ["Si", 0.3322, 0.665, 0.5943], ["Si", 0.3382, 0.1665, 0.5942], ["Si", 0.4997, 0.4968, 0.5952], ["Si", 0.664, 0.833, 0.5962], ["Si", 0.4991, 0.9992, 0.5934], ["Si", 0.6687, 0.3325, 0.5938], ["Si", 0.8309, 0.6645, 0.5939], ["Si", 0.8337, 0.1634, 0.5952], ["C", 0.1678, 0.6664, 0.5804], ["C", 0.3334, 0.9992, 0.5805], ["C", 0.1687, 0.1653, 0.581], ["C", 0.334, 0.4993, 0.5809], ["C", 0.4987, 0.8319, 0.5811], ["C", 0.5025, 0.3334, 0.5803], ["C", 0.6648, 0.6663, 0.5819], ["C", 0.8317, 0.9972, 0.581], ["C", 0.668, 0.1651, 0.5809], ["C", 0.836, 0.4993, 0.5809], ["C", 0.9995, 0.8312, 0.5805], ["C", 0.0012, 0.3323, 0.5816], ["Si", 0.1668, 0.6666, 0.5396], ["Si", 0.3331, 0.9999, 0.5396], ["Si", 0.1673, 0.1665, 0.5398], ["Si", 0.3334, 0.4999, 0.5398], ["Si", 0.4998, 0.8329, 0.5399], ["Si", 0.5004, 0.3335, 0.5397], ["Si", 0.6662, 0.6668, 0.5403], ["Si", 0.8323, 0.999, 0.5401], ["Si", 0.667, 0.1662, 0.5398], ["Si", 0.834, 0.4999, 0.5398], ["Si", 0.9997, 0.833, 0.5397], ["Si", 0.0001, 0.3332, 0.54], ["C", 0.1667, 0.5, 0.5261], ["C", 0.3333, 0.8333, 0.5261], ["C", 0.1667, 1.0, 0.5261], ["C", 0.3333, 0.3333, 0.5261], ["C", 0.5, 0.6667, 0.5261], ["C", 0.5, 0.1667, 0.5261], ["C", 0.6667, 0.5, 0.5261], ["C", 0.8333, 0.8333, 0.5261], ["C", 0.6667, 1.0, 0.5261], ["C", 0.8333, 0.3333, 0.5261], ["C", 0.0, 0.6667, 0.5261], ["C", 0.0, 0.1667, 0.5261], ["Si", 0.1667, 0.5, 0.4851], ["Si", 0.3333, 0.8333, 0.4851], ["Si", 0.1667, 1.0, 0.4851], ["Si", 0.3333, 0.3333, 0.4851], ["Si", 0.5, 0.6667, 0.4851], ["Si", 0.5, 0.1667, 0.4851], ["Si", 0.6667, 0.5, 0.4851], ["Si", 0.8333, 0.8333, 0.4851], ["Si", 0.6667, 1.0, 0.4851], ["Si", 0.8333, 0.3333, 0.4851], ["Si", 0.0, 0.6667, 0.4851], ["Si", 0.0, 0.1667, 0.4851], ["C", 0.1667, 0.6667, 0.4714], ["C", 0.3333, 0.0, 0.4714], ["C", 0.1667, 0.1667, 0.4714], ["C", 0.3333, 0.5, 0.4714], ["C", 0.5, 0.8333, 0.4714], ["C", 0.5, 0.3333, 0.4714], ["C", 0.6667, 0.6667, 0.4714], ["C", 0.8333, 0.0, 0.4714], ["C", 0.6667, 0.1667, 0.4714], ["C", 0.8333, 0.5, 0.4714], ["C", 0.0, 0.8333, 0.4714], ["C", 0.0, 0.3333, 0.4714], ["Si", 0.1667, 0.6667, 0.4305], ["Si", 0.3333, 0.0, 0.4305], ["Si", 0.1667, 0.1667, 0.4305], ["Si", 0.3333, 0.5, 0.4305], ["Si", 0.5, 0.8333, 0.4305], ["Si", 0.5, 0.3333, 0.4305], ["Si", 0.6667, 0.6667, 0.4305], ["Si", 0.8333, 0.0, 0.4305], ["Si", 0.6667, 0.1667, 0.4305], ["Si", 0.8333, 0.5, 0.4305], ["Si", 0.0, 0.8333, 0.4305], ["Si", 0.0, 0.3333, 0.4305], ["C", 1.0, 0.5, 0.4169], ["C", 0.1667, 0.8333, 0.4169], ["C", 0.0, 0.0, 0.4169], ["C", 0.1667, 0.3333, 0.4169], ["C", 0.3333, 0.6667, 0.4169], ["C", 0.3333, 0.1667, 0.4169], ["C", 0.5, 0.5, 0.4169], ["C", 0.6667, 0.8333, 0.4169], ["C", 0.5, 1.0, 0.4169], ["C", 0.6667, 0.3333, 0.4169], ["C", 0.8333, 0.6667, 0.4169], ["C", 0.8333, 0.1667, 0.4169], ["Si", 1.0, 0.5, 0.3759], ["Si", 0.1667, 0.8333, 0.3759], ["Si", 0.0, 0.0, 0.3759], ["Si", 0.1667, 0.3333, 0.3759], ["Si", 0.3333, 0.6667, 0.3759], ["Si", 0.3333, 0.1667, 0.3759], ["Si", 0.5, 0.5, 0.3759], ["Si", 0.6667, 0.8333, 0.3759], ["Si", 0.5, 1.0, 0.3759], ["Si", 0.6667, 0.3333, 0.3759], ["Si", 0.8333, 0.6667, 0.3759], ["Si", 0.8333, 0.1667, 0.3759], ["C", 0.1667, 0.6667, 0.3622], ["C", 0.3333, 0.0, 0.3622], ["C", 0.1667, 0.1667, 0.3622], ["C", 0.3333, 0.5, 0.3622], ["C", 0.5, 0.8333, 0.3622], ["C", 0.5, 0.3333, 0.3622], ["C", 0.6667, 0.6667, 0.3622], ["C", 0.8333, 0.0, 0.3622], ["C", 0.6667, 0.1667, 0.3622], ["C", 0.8333, 0.5, 0.3622], ["C", 0.0, 0.8333, 0.3622], ["C", 0.0, 0.3333, 0.3622], ["H", 0.1667, 0.6667, 0.339], ["H", 0.3333, 0.0, 0.339], ["H", 0.1667, 0.1667, 0.339], ["H", 0.3333, 0.5, 0.339], ["H", 0.5, 0.8333, 0.339], ["H", 0.5, 0.3333, 0.339], ["H", 0.6667, 0.6667, 0.339], ["H", 0.8333, 0.0, 0.339], ["H", 0.6667, 0.1667, 0.339], ["H", 0.8333, 0.5, 0.339], ["H", 0.0, 0.8333, 0.339], ["H", 0.0, 0.3333, 0.339], ["Si", 0.0009, 0.5011, 0.9998], ["Si", 0.1649, 0.8341, 0.001], ["Si", 0.9996, 0.0009, 0.9999], ["Si", 0.163, 0.3327, 0.9982], ["Si", 0.3343, 0.6695, 0.0001], ["Si", 0.3302, 0.1666, 0.0005], ["Si", 0.5003, 0.4983, 0.9999], ["Si", 0.6664, 0.8318, 0.0009], ["Si", 0.5006, 0.0027, 0.0008], ["Si", 0.6625, 0.3306, 0.9994], ["Si", 0.8338, 0.6693, 0.9994], ["Si", 0.8321, 0.1667, 0.9998], ["C", 0.1668, 0.6674, 0.0134], ["C", 0.3319, 1.0, 0.0136], ["C", 0.1646, 0.1682, 0.0134], ["C", 0.3327, 0.5005, 0.0119], ["C", 0.5004, 0.8341, 0.0138], ["C", 0.498, 0.3327, 0.0141], ["C", 0.6663, 0.6657, 0.0136], ["C", 0.8321, 0.9995, 0.0133], ["C", 0.6669, 0.1676, 0.0139], ["C", 0.833, 0.5006, 0.012], ["C", 0.9993, 0.834, 0.0139], ["C", 0.9991, 0.3344, 0.0133], ["Si", 0.1666, 0.6665, 0.0546], ["Si", 0.333, 0.0001, 0.0546], ["Si", 0.1662, 0.1673, 0.0543], ["Si", 0.333, 0.4997, 0.0539], ["Si", 0.5002, 0.8334, 0.0547], ["Si", 0.4995, 0.3331, 0.0546], ["Si", 0.6667, 0.6663, 0.0546], ["Si", 0.8331, 1.0, 0.0544], ["Si", 0.6669, 0.167, 0.0545], ["Si", 0.8332, 0.4999, 0.0539], ["Si", 0.9997, 0.8335, 0.0546], ["Si", 0.9997, 0.3334, 0.0543], ["C", 0.1667, 0.5, 0.0681], ["C", 0.3333, 0.8333, 0.0681], ["C", 0.1667, 1.0, 0.0681], ["C", 0.3333, 0.3333, 0.0681], ["C", 0.5, 0.6667, 0.0681], ["C", 0.5, 0.1667, 0.0681], ["C", 0.6667, 0.5, 0.0681], ["C", 0.8333, 0.8333, 0.0681], ["C", 0.6667, 1.0, 0.0681], ["C", 0.8333, 0.3333, 0.0681], ["C", 0.0, 0.6667, 0.0681], ["C", 0.0, 0.1667, 0.0681], ["Si", 0.1667, 0.5, 0.1092], ["Si", 0.3333, 0.8333, 0.1092], ["Si", 0.1667, 1.0, 0.1092], ["Si", 0.3333, 0.3333, 0.1092], ["Si", 0.5, 0.6667, 0.1092], ["Si", 0.5, 0.1667, 0.1092], ["Si", 0.6667, 0.5, 0.1092], ["Si", 0.8333, 0.8333, 0.1092], ["Si", 0.6667, 1.0, 0.1092], ["Si", 0.8333, 0.3333, 0.1092], ["Si", 0.0, 0.6667, 0.1092], ["Si", 0.0, 0.1667, 0.1092], ["C", 0.1667, 0.6667, 0.1229], ["C", 0.3333, 0.0, 0.1229], ["C", 0.1667, 0.1667, 0.1229], ["C", 0.3333, 0.5, 0.1229], ["C", 0.5, 0.8333, 0.1229], ["C", 0.5, 0.3333, 0.1229], ["C", 0.6667, 0.6667, 0.1229], ["C", 0.8333, 0.0, 0.1229], ["C", 0.6667, 0.1667, 0.1229], ["C", 0.8333, 0.5, 0.1229], ["C", 0.0, 0.8333, 0.1229], ["C", 0.0, 0.3333, 0.1229], ["Si", 0.1667, 0.6667, 0.1638], ["Si", 0.3333, 0.0, 0.1638], ["Si", 0.1667, 0.1667, 0.1638], ["Si", 0.3333, 0.5, 0.1638], ["Si", 0.5, 0.8333, 0.1638], ["Si", 0.5, 0.3333, 0.1638], ["Si", 0.6667, 0.6667, 0.1638], ["Si", 0.8333, 0.0, 0.1638], ["Si", 0.6667, 0.1667, 0.1638], ["Si", 0.8333, 0.5, 0.1638], ["Si", 0.0, 0.8333, 0.1638], ["Si", 0.0, 0.3333, 0.1638], ["C", 1.0, 0.5, 0.1773], ["C", 0.1667, 0.8333, 0.1773], ["C", 0.0, 0.0, 0.1773], ["C", 0.1667, 0.3333, 0.1773], ["C", 0.3333, 0.6667, 0.1773], ["C", 0.3333, 0.1667, 0.1773], ["C", 0.5, 0.5, 0.1773], ["C", 0.6667, 0.8333, 0.1773], ["C", 0.5, 1.0, 0.1773], ["C", 0.6667, 0.3333, 0.1773], ["C", 0.8333, 0.6667, 0.1773], ["C", 0.8333, 0.1667, 0.1773], ["Si", 1.0, 0.5, 0.2184], ["Si", 0.1667, 0.8333, 0.2184], ["Si", 0.0, 0.0, 0.2184], ["Si", 0.1667, 0.3333, 0.2184], ["Si", 0.3333, 0.6667, 0.2184], ["Si", 0.3333, 0.1667, 0.2184], ["Si", 0.5, 0.5, 0.2184], ["Si", 0.6667, 0.8333, 0.2184], ["Si", 0.5, 1.0, 0.2184], ["Si", 0.6667, 0.3333, 0.2184], ["Si", 0.8333, 0.6667, 0.2184], ["Si", 0.8333, 0.1667, 0.2184], ["C", 0.1667, 0.6667, 0.2321], ["C", 0.3333, 0.0, 0.2321], ["C", 0.1667, 0.1667, 0.2321], ["C", 0.3333, 0.5, 0.2321], ["C", 0.5, 0.8333, 0.2321], ["C", 0.5, 0.3333, 0.2321], ["C", 0.6667, 0.6667, 0.2321], ["C", 0.8333, 0.0, 0.2321], ["C", 0.6667, 0.1667, 0.2321], ["C", 0.8333, 0.5, 0.2321], ["C", 0.0, 0.8333, 0.2321], ["C", 0.0, 0.3333, 0.2321], ["H", 0.1667, 0.6667, 0.2553], ["H", 0.3333, 0.0, 0.2553], ["H", 0.1667, 0.1667, 0.2553], ["H", 0.3333, 0.5, 0.2553], ["H", 0.5, 0.8333, 0.2553], ["H", 0.5, 0.3333, 0.2553], ["H", 0.6667, 0.6667, 0.2553], ["H", 0.8333, 0.0, 0.2553], ["H", 0.6667, 0.1667, 0.2553], ["H", 0.8333, 0.5, 0.2553], ["H", 0.0, 0.8333, 0.2553], ["H", 0.0, 0.3333, 0.2553], ["Sn", 0.192, 0.2133, 0.8891], ["Sn", 0.7766, 0.9002, 0.8237], ["O", 0.6541, 0.8152, 0.9646], ["Sn", 0.1835, 0.5346, 0.6635], ["O", 0.3494, 0.7127, 0.6845], ["O", 0.3802, 0.3464, 0.9063], ["O", 0.4508, 0.2445, 0.749], ["O", 0.2856, 0.1756, 0.7953], ["O", 0.4633, 0.961, 0.7564], ["O", 0.0182, 0.3255, 0.6768], ["O", 0.2011, 0.9466, 0.7233], ["O", 0.0214, 0.5168, 0.6311], ["O", 0.8395, 0.3184, 0.9125], ["O", 0.9127, 0.0296, 0.6889], ["O", 0.1565, 0.0338, 0.9112], ["O", 0.8693, 0.2696, 0.7892], ["Sn", 0.11, 0.4641, 0.8693], ["O", 0.8406, 0.1611, 0.6307], ["O", 0.7158, 0.2986, 0.7471], ["O", 0.6416, 0.4734, 0.9159], ["Hf", 0.2978, 0.9741, 0.8937], ["O", 0.965, 0.7944, 0.6815], ["O", 0.4675, 0.159, 0.9073], ["O", 0.3596, 0.8301, 0.9141], ["Sn", 0.0101, 0.8667, 0.9368], ["O", 0.3203, 0.4618, 0.6798], ["O", 0.1508, 0.8222, 0.9647], ["O", 0.1011, 0.7744, 0.9107], ["O", 0.5016, 0.4182, 0.8462], ["O", 0.6571, 0.5945, 0.6973], ["Sn", 0.6999, 0.0963, 0.7675], ["O", 0.4897, 0.2904, 0.683], ["Sn", 0.4055, 0.5245, 0.8345], ["O", 0.3571, 0.1717, 0.6298], ["O", 0.6493, 0.2243, 0.8601], ["Hf", 0.6275, 0.4007, 0.7194], ["O", 0.1361, 0.5048, 0.9118], ["O", 0.4793, 0.4695, 0.7345], ["O", 0.9994, 0.9989, 0.9648], ["O", 0.6118, 0.8119, 0.694], ["O", 0.2504, 0.9237, 0.8019], ["Sn", 0.3574, 0.3235, 0.6558], ["O", 0.2754, 0.1187, 0.8613], ["O", 0.3232, 0.6372, 0.8592], ["O", 0.8385, 0.7581, 0.8171], ["O", 0.785, 0.0858, 0.731], ["Sn", 0.1001, 0.0601, 0.7142], ["O", 0.8373, 0.8022, 0.9124], ["Hf", 0.9021, 0.6429, 0.8383], ["O", 0.5358, 0.7167, 0.9118], ["Sn", 0.0003, 0.1518, 0.6528], ["O", 0.0714, 0.5884, 0.8418], ["O", 0.827, 0.6583, 0.6293], ["O", 0.3313, 0.6665, 0.6305], ["O", 0.3486, 0.4714, 0.7943], ["Sn", 0.1763, 0.6775, 0.9375], ["O", 0.988, 0.0504, 0.8311], ["O", 0.8357, 0.6866, 0.9636], ["Sn", 0.9956, 0.683, 0.6503], ["Sn", 0.5293, 0.871, 0.9411], ["Sn", 0.4036, 0.0906, 0.7776], ["O", 0.0188, 0.5075, 0.963], ["O", 0.3251, 0.1649, 0.9652], ["Sn", 0.3186, 0.7497, 0.7618], ["O", 0.4905, 0.4863, 0.6304], ["O", 0.3515, 0.6166, 0.7408], ["O", 0.1057, 0.6811, 0.7569], ["O", 0.5839, 0.0393, 0.6815], ["O", 0.5883, 0.1489, 0.7996], ["O", 0.1487, 0.2167, 0.7418], ["O", 0.4971, 0.0017, 0.6294], ["O", 0.8418, 0.5629, 0.7343], ["O", 0.513, 0.4961, 0.964], ["Sn", 0.253, 0.7784, 0.8326], ["O", 0.0084, 0.2091, 0.9016], ["Sn", 0.7892, 0.1641, 0.8844], ["O", 0.9247, 0.8653, 0.7312], ["O", 0.5801, 0.7295, 0.8426], ["Sn", 0.1548, 0.026, 0.8256], ["Hf", 0.5232, 0.8237, 0.8757], ["O", 0.9222, 0.3023, 0.8524], ["Sn", 0.5098, 0.8558, 0.6579], ["O", 0.7768, 0.5177, 0.8666], ["Hf", 0.91, 0.4598, 0.7631], ["Sn", 0.9871, 0.3184, 0.9392], ["Sn", 0.5829, 0.1936, 0.6592], ["Sn", 0.8658, 0.2641, 0.708], ["O", 0.1664, 0.8305, 0.6295], ["O", 0.0079, 0.4041, 0.7355], ["O", 0.6387, 0.9921, 0.9063], ["Sn", 0.4834, 0.3043, 0.9409], ["O", 0.1737, 0.3295, 0.6304], ["O", 0.8381, 0.4891, 0.8063], ["O", 0.1532, 0.3354, 0.9628], ["O", 0.6485, 0.3225, 0.9645], ["O", 0.3362, 0.7143, 0.8025], ["O", 0.6507, 0.8358, 0.6319], ["Hf", 0.6684, 0.6576, 0.9334], ["Sn", 0.7676, 0.2913, 0.8239], ["O", 0.9976, 0.9965, 0.6291], ["O", 0.0645, 0.6203, 0.6854], ["Sn", 0.0315, 0.7419, 0.7206], ["O", 0.8359, 0.1672, 0.9646], ["O", 0.6963, 0.9346, 0.7888], ["Sn", 0.4621, 0.6108, 0.7071], ["O", 0.6792, 0.3359, 0.6291], ["O", 0.5011, 0.0026, 0.9655], ["O", 0.7165, 0.9914, 0.856], ["O", 0.7412, 0.3328, 0.6897], ["O", 0.2155, 0.3611, 0.857], ["Hf", 0.5772, 0.3587, 0.8781], ["O", 0.3401, 0.6909, 0.9636], ["Sn", 0.7952, 0.811, 0.6956], ["O", 0.398, 0.9171, 0.8604], ["O", 0.1029, 0.8378, 0.8485], ["O", 0.1786, 0.1653, 0.676], ["Sn", 0.3279, 0.3372, 0.7633]]}, "definitions": "The barrier for holes is the channel's valence edge less the insulator's, and that for electrons is the insulator's conduction edge less the channel's. By our own rule, the glass's valence edge passes over one filled level for every 20 anions, which in oxides usually puts it 0.2 to 0.7 eV under the highest, and with nitrogen can put it further. Its conduction edge passes over up to as many empty levels that are spread over fewer than ten atoms.", "run_times": ["r²SCAN and HSE06 on the channel's crystal (8 atoms): 8 s on 16 vCPUs (Intel Xeon).", "melt, quench and vibrations of the glass with PET-MAD, 6 runs (105 atoms): 2,421 to 2,535 s each on 4 vCPUs (AMD EPYC).", "r²SCAN relaxation of the glass in the DFT code, 6 runs (105 atoms): 154 to 639 s each on 16 vCPUs (AMD EPYC, Intel Xeon).", "levels of the glass in the DFT code, once with HSE06 and twice with dielectric-dependent PBE0, 6 runs (105 atoms): 308 to 719 s each on 16 vCPUs (AMD EPYC, Intel Xeon).", "melt and quench of the insulator on the channel with PET-MAD, 10 runs (285 atoms): 1,310 to 2,521 s each on 16 vCPUs (AMD EPYC).", "r²SCAN relaxation of the stack in the DFT code, 10 runs (381 atoms): 249 to 688 s each on 16 vCPUs (AMD EPYC, Intel Xeon)."]}